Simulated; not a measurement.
{"formula": "Pb2InPuBr8", "space_group": "P2/m", "property": "relaxed structure and formation energy", "method": {"name": "r²SCAN+rVV10", "program": "dft", "known_error": "On compounds of Pa to Cm in our tests, with or without rVV10, it missed over 50 measured formation enthalpies by 0.07 to 0.08 eV per atom and 147 volumes by 2.2% on average."}, "notes": ["A learned potential took the relaxation's first steps, and DFT finished it. No distortion of lower symmetry was looked for, except any that an order of spins or orbitals brings, so the crystal may be unstable against one.", "The values with spin–orbit coupling rest on a further run, with no atom moved and the spins started along c. All the others leave it out. With Pa to Cm we haven't tested the coupling's effect on the formation energy against measurement, and it can differ much between functionals and between programs.", "The hull is built from a list of measured and predicted phases of these elements, in the same method. Most of those were relaxed by a learned potential and then loosely by DFT, which in a few left the potential's cell as it was.", "In our tests the cohesive energies of Th to Cm missed by up to 1 eV per atom.", "Without spin–orbit coupling, which lowers free atoms of Tl, Pb, Bi and Po, the cohesive energy is too high.", "The density takes Pu's mass number as 244.", "A label such as Br1 counts that element's sites, in the structure's order.", "Our list of phases has no other structure of this formula, so none was compared.", "A partly filled 5f shell has several states in r²SCAN, and a calculation can end in one that is up to 0.1 eV per atom above the lowest, with another gap and another ranking of the magnetic orders.", "The moments on plutonium are the spins alone, without the orbital moment, which opposes the spin and is usually as large or larger. The real moments on plutonium, and their order, may be quite different, or they may vanish. With five 5f electrons plutonium's real moment is about 1 μB at most, and with six it is zero, so a larger spin here doesn't mean a larger real moment.", "Plutonium has no stable isotope, so this crystal is radioactive.", "r²SCAN+rVV10 can choose the wrong magnetic order, or give one to a crystal that really has none."], "caution": "Some of these results are doubtful; see the notes after them.", "values": {"formation_energy_eV_per_atom": -1.233, "energy_above_hull_meV_per_atom": 69, "cohesive_energy_eV_per_atom": 3.27, "band_gap_eV": 0.81, "gap_is_direct": false, "least_direct_gap_eV": 0.84, "density_g_per_cm3": 5.35, "volume_Å3_per_atom": 36.55, "magnetic_order": "ferromagnetic", "kind_of_order_is_decided_in_this_method": false, "net_moment_μB_per_formula_unit": 5.0, "formation_energy_with_spin_orbit_eV_per_atom": -1.175, "band_gap_with_spin_orbit_eV": 0.81, "dimensions_of_bonding": 3, "is_polar": false, "nearest_neighbours_Å": {"Pu–Br": 2.86, "Pb–Br": 2.95, "In–Br": 3.18}, "neighbours": {"Pb": "6 Br (2 at 2.95, 2 at 3.03 and 2 at 3.15 Å) [PbBr₆ octahedron, angles 81 to 96°]", "In": "6 Br (2 at 3.18 and 4 at 3.20 Å) [InBr₆ octahedron, angles 77 to 103°]", "Pu": "6 Br (4 at 2.86 and 2 at 2.91 Å) [PuBr₆ octahedron, angles 87 to 93°]", "Br1": "2 Pb at 2.95 Å and 1 In at 3.18 Å", "Br2": "1 Pu at 2.91 Å and 2 Pb at 3.15 Å", "Br3": "1 Pu at 2.86 Å, 1 Pb at 3.03 Å and 1 In at 3.20 Å"}, "lowest_mixture_of_other_formulas": [{"formula": "Pb2InBr5", "space_group": "P2_1/c", "share_of_atoms": 0.667, "formation_energy_eV_per_atom": -0.985, "structure_is_by_analogy": true}, {"formula": "PuBr3", "space_group": "C2/m", "share_of_atoms": 0.333, "formation_energy_eV_per_atom": -1.936, "structure_is_from": "the Materials Project"}], "energy_above_that_mixture_meV_per_atom": 69}, "structure": {"cell": {"a": 6.844, "b": 9.074, "c": 7.063, "beta": 90.88}, "sites": [["Pb", "2i", 0, 0.247, 0], ["In", "1g", 0.5, 0, 0.5], ["Pu", "1h", 0.5, 0.5, 0.5], ["Br", "2m", 0.2436, 0, 0.8711], ["Br", "2n", 0.2655, 0.5, 0.841], ["Br", "4o", 0.2439, 0.275, 0.3593]], "relaxed_in": "r²SCAN+rVV10", "before_relaxation": {"source": "a calculated one from the Alexandria database", "space_group": "P2/m", "cell": {"a": 6.974, "b": 9.237, "c": 7.234, "beta": 90.79}, "sites": [["Pb", "2i", 0, 0.2471, 0], ["In", "1g", 0.5, 0, 0.5], ["Pu", "1h", 0.5, 0.5, 0.5], ["Br", "2m", 0.2299, 0, 0.8592], ["Br", "2n", 0.2532, 0.5, 0.8233], ["Br", "4o", 0.2595, 0.2769, 0.3451]]}}, "notes_on_the_results": {"notes": ["Through its 6 Br, Pb shares edges with 2 Pb, and corners with 4 In and 4 Pu. Through its 6 Br, In shares edges with 2 Pu, and corners with 8 Pb. Through its 6 Br, Pu shares edges with 2 In, and corners with 8 Pb.", "The formation energy is relative to fcc Pb, fcc In, distorted δ-Pu (not its usual form, antiferromagnetic in r²SCAN+rVV10, unlike the real metal) and solid Br₂.", "The magnetic order is undecided, since the lowest states are too close to rank with confidence.", "The gap depends on the order: in r²SCAN+rVV10 and on the same k-points, another state, with opposed spins and no net moment, has a gap that is 0.09 eV wider.", "The band gap is indirect, from the zone-boundary point k = (0, 0.5, 0) to the zone-boundary point k = (0.5, 0.5, −0.5). Both edges of the gap belong to the majority spin. The least direct gap within one spin lies at the zone-boundary point k = (0, 0.5, 0). r²SCAN puts the filled 5f levels of plutonium too high and the empty ones too low, so the real gap may be much wider than r²SCAN's, as it was by 1.5 to 2 eV in our tests of three dioxides. Here k is in the reciprocal axes of the conventional cell.", "Spin–orbit coupling changes the gap by at most a third, and on average narrows the direct gaps by under a third of the least one, so the bands are taken not to be inverted by it."]}, "run_times": {"relaxation_and_ground_state": ["The learned potential PET-OMat, first guess at the structure, which DFT may not use (12 atoms): 8 s on 4 vCPUs (Intel Xeon).", "r²SCAN+rVV10 single point, 5 runs (12 atoms, spin-polarised): from 99 s (24 k-points, light settings) to 4.0 min (24 k-points) on 4 vCPUs (Intel Xeon), summing to 13 min.", "r²SCAN+rVV10 single point, 8 runs (spin-polarised, light settings): from 32 s (24 atoms, 12 k-points) to 98 s (48 atoms, 8 k-points) on 16 vCPUs, summing to 8.1 min.", "r²SCAN+rVV10 relaxation, 5 runs (spin-polarised): from 3.4 min (24 atoms, 24 k-points, 2 steps) to 12 min (24 atoms, 12 k-points, 9 steps) on 16 vCPUs (Intel Xeon), summing to 29 min.", "r²SCAN+rVV10 single point with band energies, 4 runs (12 atoms, spin-polarised): from 61 s (36 k-points, bands at 16 k-points) to 2.2 min (96 k-points, bands at 110 k-points) on 16 vCPUs (Intel Xeon), summing to 7.3 min.", "r²SCAN+rVV10+SOC single point with band energies, 2 runs (12 atoms, 36 k-points): 4.7 min (bands at 16 k-points) and 11 min (with a search for the band edges over many further k-points) on 16 vCPUs (Intel Xeon).", "Together these used 17 vCPU-hours."]}}